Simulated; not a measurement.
{"step": "CHOH* → COH* + H*", "face": "Rh(100)", "about": "Part of a network of reactions for the thermal atomic layer deposition of Rh on itself. The slab was cut from the crystal at rev-vdW-DF2's lattice (a = 3.811 Å), and is 7.6 Å thick, with its lowest 60% of atoms held. In rev-vdW-DF2 its surface energy is 14% above that of the lowest face that was tried, (111). In rev-vdW-DF2's tests of this slab with Cl, CO and an adatom, a finer k-mesh than the energies' moved an energy of adsorption by up to 0.01 eV (0.6%), a wider cell (where the site was the same) by 0.007 eV (0.4%), and more held layers by 0.02 eV (1.1%), where the percentages are of those energies' mean size.", "method": "Plane-wave PAW DFT in our DFT code. rev-vdW-DF2 made the structures and vibrations, from starts that learned potentials proposed, and r²SCAN+rVV10, optB88-vdW and RPBE are single points on those structures. optB88-vdW is close kin to rev-vdW-DF2, so their agreement shows little, and RPBE has no dispersion, so it binds large fragments too weakly. A star marks what is adsorbed. Each fragment is alone in its cell on a clean face, where a film that grows is crowded and rough. Energies are electronic, with no zero-point energy unless they say so. The slab is Rh80, with its lowest 48 atoms held, in a cell of 1.16 nm² by 25 Å, with a dipole correction. Its k-mesh is 2×2 shifted for structures and 3×3 for energies, which are extrapolated from a Gaussian smearing of 0.2 eV. Each energy had a search for lower electronic states. rev-vdW-DF2's also tested for a magnet, and the other methods have spin only where it found one. Wavenumbers are with the slab held still, so by the reduced mass the stretch of a bond to one of its atoms is too low, by up to about half where that atom is much the lighter. Reactants and products are each at their lowest found, and apart, from runs that aren't among those timed here. Atoms count as bonded within 1.22 times the sum of their covalent radii plus 0.1 Å, and hollows of different stacking aren't told apart.", "search": "The learned potential PET-MAD began 18 scans and 40 guesses with the bonds half made, and refined the lowest, which it also tried at 24 other places. Another learned potential climbed from 32 copies of the lowest tops. DFT tried 3 of the lowest paths, and a lower one may exist. Moves between sites and conformers are taken to be faster than the step. One calculator jumped between all these structures, which is the likely cause of any warning on its trajectory's energy.", "known_errors": ["Against 15 barriers of small molecules on Ru, Rh, Ir and NiAl, derived from measurements (three are those of functionals that match molecular beams, one of them RPBE), the mean absolute error was 0.41 eV (46% of the mean size) in rev-vdW-DF2, 0.50 (55%) in r²SCAN+rVV10, 0.35 (39%) in optB88-vdW and 0.16 (18%) in RPBE. On average rev-vdW-DF2 put the 7 from the gas 0.56 eV (77%) too low, the 5 splittings on the surface 0.29 eV (31%) too low and the 3 recombinations 0.28 eV (22%) too high. In rev-vdW-DF2, 29 differences between them of over 0.2 eV (0.87 on average) were 58% off, and 86% had the right sign. So rev-vdW-DF2 missed our pass mark (0.2 eV and 25%, with differences under 50% off and 85% right in sign). RPBE met it. Trends between faces are barely tested. No measured case had a halogen, a precursor or a large ligand, or was on Mo or a silicide.", "A random 162 steps were searched again on PET-MAD alone, about three times as hard and from another seed. In rev-vdW-DF2 its top was over 0.1 eV lower (about 14% of a typical barrier) in 24, and that much higher in 11. Only 10 of the lower ones were converged saddles that lead to the products, and those were at most 0.5 eV lower.", "As a test of the program alone, VASP made r²SCAN+rVV10 single points on the same structures for 1099 steps of smaller fragments without spin. Its barriers differed from our DFT code's by a mean 0.004 eV (0.6% of their mean size), and by at most 0.03."], "outcome": "The top is a saddle that was converged on DFT's forces, with a negative curvature along its mode. DFT relaxations from its two sides gave the structures before and after it. Those could stop at 0.05 eV/Å, so either may be a shelf and no true minimum.", "top_above_the_reactants_eV": {"rev-vdW-DF2": 0.23, "r²SCAN+rVV10": 0.15, "optB88-vdW": 0.34, "RPBE": 0.3, "range": "0.19 eV, 75% of their mean size (0.19 eV without RPBE)"}, "reaction_energy_eV": {"rev-vdW-DF2": -0.7, "r²SCAN+rVV10": -0.82, "optB88-vdW": -0.59, "RPBE": -0.59, "range": "0.23 eV, 34% of their mean size (0.23 eV without RPBE)", "signs": "agree"}, "rates": {"about": "By transition-state theory, at kT/h over the highest in free energy of the top and the two sides, with no tunnelling, diffusion or count of equivalent paths. Where two fragments meet, a constant is per site, and is to be multiplied by both coverages. The adsorbate's atoms vibrate harmonically on a rigid slab, with imaginary modes and those under 50 cm⁻¹ raised to that, which understates the entropy of what is loosely bound.", "°C": [200, 300, 400], "forward": {"rev-vdW-DF2_zero_point_change_to_the_top_eV": -0.15, "rev-vdW-DF2_prefactor_over_the_top_at_300_°C_per_s": "5.9e+12", "log10_rate_constant_per_s": {"rev-vdW-DF2": [11.9, 12.1, 12.2], "r²SCAN+rVV10": [12.7, 12.7, 12.8], "optB88-vdW": [10.7, 11.1, 11.4], "RPBE": [11.0, 11.4, 11.7], "range": [2.0, 1.6, 1.4], "range_without_RPBE": [2.0, 1.6, 1.4]}}, "backward": {"rev-vdW-DF2_zero_point_change_to_the_top_eV": 0.01, "rev-vdW-DF2_prefactor_over_the_top_at_300_°C_per_s": "1.1e+12", "log10_rate_constant_per_s": {"rev-vdW-DF2": [2.1, 3.8, 5.1], "r²SCAN+rVV10": [1.6, 3.4, 4.7], "optB88-vdW": [2.0, 3.8, 5.0], "RPBE": [2.4, 4.1, 5.3], "range": [0.8, 0.7, 0.6], "range_without_RPBE": [0.5, 0.4, 0.4]}}}, "in_rev-vdW-DF2": {"apart": {"CHOH*": "C to 2 Rh", "COH*": "C to 4 Rh", "H*": "H to 2 Rh"}, "along_the_path": {"before": {"eV_against_the_top_on_the_structures_mesh": -0.2, "parting_C1–H2_Å": 1.1, "bonded": "C to 2 Rh"}, "top": {"eV_against_the_top_on_the_structures_mesh": 0.0, "parting_C1–H2_Å": 1.4, "bonded": "C to 4 Rh; H to 2 Rh"}, "after": {"eV_against_the_top_on_the_structures_mesh": -0.85, "parting_C1–H2_Å": 2.93, "bonded": "C to 4 Rh; H to 2 Rh"}}, "at_the_top": {"bonds_to_the_slab_Å": {"C1–Rh(s)": [2.07, 2.07, 2.36, 2.36], "H2–Rh(s)": [1.81, 1.82]}, "own_bonds_Å": {"C1–H2": 1.4, "C1–O3": 1.37, "O3–H4": 0.98}, "bader_charge_e": -0.25, "bader_charges_e": {"C1": 0.24, "H2": -0.02, "O3": -1.04, "H4": 0.57}, "work_function_eV": {"clean": 5.37, "with_it": 5.19}, "d_band_centre_of_the_bonded_atoms_when_clean_eV": -1.69, "largest_move_of_a_slab_atom_Å": 0.07, "wavenumbers_cm-1": "306i 143 209 228 316 374 566 897 1048 1162 1369 3567", "structure_Å": "C1 0.00 0.00 1.18; H2 0.00 -1.40 1.23; O3 0.00 0.15 2.54; H4 0.00 1.11 2.74; Rh(s) -1.37 -1.55 0.05; Rh(s) -1.33 1.12 0.06; Rh(s) 1.37 -1.55 0.05; Rh(s) 1.33 1.12 0.06"}}, "run_times": ["a search for a fragment's poses with the learned potential PET-MAD (84 atoms): 288 s on 16 vCPUs (Intel Xeon).", "a search for a step's saddles with the learned potential PET-MAD (84 atoms): 893 s on 16 vCPUs (Intel Xeon).", "rev-vdW-DF2 search for a saddle and its ends in our DFT code, with the learned potential PET-MAD choosing the steps (84 atoms): 1,600 s on 16 vCPUs (AMD EPYC).", "rev-vdW-DF2 relaxation of a slab in our DFT code (80 atoms): 67 s on 16 vCPUs (Intel Xeon).", "rev-vdW-DF2 single point on a slab in our DFT code, with a search for lower electronic states, 3 runs (80 to 84 atoms): 36 to 875 s each on 16 vCPUs (AMD EPYC, Intel Xeon).", "r²SCAN+rVV10 single point on a slab in our DFT code, with a search for lower electronic states, 2 runs (80 to 84 atoms): 157 to 180 s each on 16 vCPUs (AMD EPYC, Intel Xeon).", "optB88-vdW single point on a slab in our DFT code, with a search for lower electronic states, 2 runs (80 to 84 atoms): 77 to 129 s each on 16 vCPUs (AMD EPYC, Intel Xeon).", "RPBE single point on a slab in our DFT code, with a search for lower electronic states, 2 runs (80 to 84 atoms): 91 to 153 s each on 16 vCPUs (Intel Xeon).", "searches for saddles and their ends with a learned potential, and not DFT (84 atoms): 17 s on one shared H100.", "rev-vdW-DF2 force constants of an adsorbate by finite differences in our DFT code (84 atoms): 489 s on 16 vCPUs (AMD EPYC)."]}